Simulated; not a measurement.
{"formula": "CaMnP2O7", "space_group": "P2_1/c", "property": "electric field gradients and quadrupole couplings", "method": {"name": "r²SCAN+U (U = 1.7 eV on Mn)", "program": "dft", "known_error": "In our tests on 74 crystals, none a known magnet or with a U, 83 quadrupole couplings lay typically 10% from the measured ones, but small ones can be far off, and in four salts with nearly degenerate d orbitals Fe's Mössbauer splittings were mostly 1.6 to 3 times too large."}, "notes": ["The gradients are for atoms at rest. Vzz is the tensor's principal value of largest size. A coupling is the size of eQVzz/h, for the isotope's tabulated quadrupole moment Q (Stone, IAEA, INDC(NDS)-0833, 2021). A site's number counts its element's sites in the structure's order.", "The gradients are those of the magnetic state, whose order, uneven filling of the orbitals or slight distortion can give a site a gradient or an asymmetry that the structure's symmetry forbids. Where it makes a site's atoms differ, the largest is given. An NQR line leaves out the hyperfine field of that order, which would split it.", "The remaining notes are on the crystal's structure and ground state.", "In our tests on oxides of divalent Mn or Ni, the gap in r²SCAN with a U was mostly too narrow, by up to 1.8 eV.", "r²SCAN+U can choose the wrong magnetic order, or give one to a crystal that really has none."], "caution": "The crystal's structure or ground state is in some doubt; see the notes after the results.", "values": {"sites": {"Ca": {"Vzz_1e21_V_per_m2": -1.08, "asymmetry": 0.47, "isotope": "43Ca", "quadrupole_coupling_size_MHz": 1.06, "highest_NQR_line_MHz": 0.223}, "Mn": {"Vzz_1e21_V_per_m2": 5.86, "asymmetry": 0.37, "Vzz_axis": "at 77° to its shortest bond (to O)", "isotope": "55Mn", "quadrupole_coupling_size_MHz": 46.8, "highest_NQR_line_MHz": 13.7}, "P1": {"Vzz_1e21_V_per_m2": 4.81, "asymmetry": 0.35}, "P2": {"Vzz_1e21_V_per_m2": 5.14, "asymmetry": 0.2}, "O1": {"Vzz_1e21_V_per_m2": 8.57, "asymmetry": 0.44, "isotope": "17O", "quadrupole_coupling_size_MHz": 5.3, "highest_NQR_line_MHz": 1.54}, "O2": {"Vzz_1e21_V_per_m2": 8.32, "asymmetry": 0.27, "isotope": "17O", "quadrupole_coupling_size_MHz": 5.15, "highest_NQR_line_MHz": 1.52}, "O3": {"Vzz_1e21_V_per_m2": 12.6, "asymmetry": 0.56, "isotope": "17O", "quadrupole_coupling_size_MHz": 7.79, "highest_NQR_line_MHz": 2.22}, "O4": {"Vzz_1e21_V_per_m2": 7.73, "asymmetry": 0.16, "isotope": "17O", "quadrupole_coupling_size_MHz": 4.78, "highest_NQR_line_MHz": 1.43}, "O5": {"Vzz_1e21_V_per_m2": 7.87, "asymmetry": 0.3, "isotope": "17O", "quadrupole_coupling_size_MHz": 4.87, "highest_NQR_line_MHz": 1.44}, "O6": {"Vzz_1e21_V_per_m2": 8.57, "asymmetry": 0.42, "isotope": "17O", "quadrupole_coupling_size_MHz": 5.3, "highest_NQR_line_MHz": 1.54}, "O7": {"Vzz_1e21_V_per_m2": 8.05, "asymmetry": 0.51, "isotope": "17O", "quadrupole_coupling_size_MHz": 4.98, "highest_NQR_line_MHz": 1.43}}}, "structure": {"cell": {"a": 5.241, "b": 8.281, "c": 13.718, "beta": 113.2}, "sites": [["Ca", "4e", 0.0559, 0.1895, 0.271], ["Mn", "4e", 0.4138, 0.1383, 0.5983], ["P", "4e", 0.2274, 0.7181, 0.0248], ["P", "4e", 0.4155, 0.5213, 0.6735], ["O", "4e", 0.0377, 0.1752, 0.4602], ["O", "4e", 0.2081, 0.7076, 0.9116], ["O", "4e", 0.3013, 0.5961, 0.556], ["O", "4e", 0.2707, 0.039, 0.7785], ["O", "4e", 0.278, 0.6136, 0.736], ["O", "4e", 0.3152, 0.1518, 0.1598], ["O", "4e", 0.4746, 0.618, 0.0984]], "relaxed_in": "r²SCAN+U (U = 1.7 eV on Mn)", "starting_structure": "a guess, made by putting other elements into a known structure and scaling its cell"}, "ground_state": {"method": "r²SCAN+U", "program": "dft", "energy_above_hull_meV_per_atom": 7, "magnetic_order": "antiferromagnetic"}, "notes_on_the_results": {"notes": ["By Löwdin's projections, Mn's d orbitals hold 5.20 electrons, and dxy + dx²−y² − (dxz + dyz)/2 − dz² is +0.04, with z along the axis of Vzz. These counts move charge from anions to cations, so they compare only between sites with like neighbours, and to about 0.03 electron. A positive imbalance makes Vzz more positive, but uneven p orbitals, which aren't counted, often outweigh it.", "The remaining notes are on the crystal's structure and ground state.", "The crystal lies 7 meV per atom above another structure of this formula, a measured one (COD 4030862) in space group P-1."]}, "run_times": {"this_property": ["r²SCAN+U single point with electric field gradients (88 atoms, 36 k-points, spin-polarised): 2.4 min on 16 vCPUs (Intel Xeon).", "r²SCAN+U single point (88 atoms, 36 k-points, spin-polarised): 4.7 min on 16 vCPUs (Intel Xeon).", "Together these used 1.9 vCPU-hours."]}}